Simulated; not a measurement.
{"formula": "Cu2InAlTe4", "space_group": "I-4", "property": "Seebeck coefficient against doping and temperature", "of": {"carriers": "holes"}, "method": {"name": "Boltzmann equation at a constant relaxation time, on r²SCAN's bands with spin–orbit coupling and without rVV10", "program": "The DFT code and BoltzTraP2 26.3.1", "known_error": "In our tests on 18 doped crystals with gaps under 1 eV in r²SCAN, it missed 76 measured coefficients by 24 μV/K in the median, and nine in ten by under 100."}, "notes": ["BoltzTraP2 interpolated the bands from 246 k-points that symmetry leaves distinct, and misses further points near the edges by about 1 meV.", "Each mass is that of one parabolic band with as many holes and the same conductivity or Seebeck coefficient. Those are of the holes alone, and count the undoped crystal's own among them.", "The values without an axis are for grains of all orientations side by side.", "While one sign of carrier conducts, the coefficient depends on how the relaxation time changes with energy, and not on its length. The second set of values has scattering in proportion to the density of states, which in doped crystals missed measurements by more, nearly always falling short, and sometimes had the wrong sign.", "Doping only moves the Fermi level in the static crystal's bands, which is crude at 10²¹ per cm³. Phonon drag and polarons are left out, and whether the crystal can be so doped or so heated isn't calculated.", "The remaining notes are on the crystal's structure and ground state.", "r²SCAN+rVV10 puts Cu's and Ag's filled d levels too high, so such a compound's gap is typically 0.6 to 1.1 eV too narrow, and can close.", "With spin–orbit coupling a gap in r²SCAN+rVV10 is usually too narrow, so it needn't be nearer the real one than the gap without."], "caution": "Some of these results are doubtful; see the notes after them.", "structure": {"cell": {"a": 6.106, "c": 12.182}, "sites": [["Cu", "2a", 0, 0, 0], ["Cu", "2c", 0, 0.5, 0.25], ["In", "2b", 0, 0, 0.5], ["Al", "2d", 0, 0.5, 0.75], ["Te", "8g", 0.2286, 0.2372, 0.1303]], "relaxed_in": "r²SCAN+rVV10", "starting_structure": "a calculated one, made by putting other elements into a structure from the Materials Project or the Crystallography Open Database and relaxing it with the learned potential PET-OMat"}, "values": {"net_doping_per_cm3": [1e+18, 1e+19, 1e+20, 1e+21], "seebeck_coefficient_microvolt_per_K": {"300 K": [459, 268, 107, 38], "600 K": [564, 368, 187, 75], "900 K": [420, 433, 247, 107]}, "seebeck_coefficient_with_scattering_by_density_of_states_microvolt_per_K": {"300 K": [366, 190, 61, 9], "600 K": [484, 290, 119, 20], "900 K": [214, 345, 166, 35]}, "seebeck_coefficient_by_axis_microvolt_per_K": {"a": {"300 K": [458, 267, 107, 38], "600 K": [564, 368, 187, 74], "900 K": [393, 432, 247, 106]}, "c": {"300 K": [462, 269, 107, 38], "600 K": [565, 369, 187, 76], "900 K": [474, 434, 248, 111]}}, "conductivity_over_relaxation_time_1e18_per_ohm_m_s": {"300 K": [0.054, 0.53, 5.0, 37], "600 K": [0.049, 0.48, 4.6, 36], "900 K": [0.057, 0.44, 4.2, 34]}, "conductivity_over_relaxation_time_by_axis_1e18_per_ohm_m_s": {"a": {"300 K": [0.054, 0.53, 4.9, 37], "600 K": [0.048, 0.48, 4.6, 36], "900 K": [0.058, 0.43, 4.2, 34]}, "c": {"300 K": [0.054, 0.54, 5.0, 37], "600 K": [0.049, 0.49, 4.6, 36], "900 K": [0.055, 0.44, 4.3, 35]}}, "undoped_seebeck_coefficient_microvolt_per_K": {"600 K": -292, "900 K": -161}, "undoped_seebeck_coefficient_with_scattering_by_density_of_states_microvolt_per_K": {"600 K": -522, "900 K": -301}, "undoped_seebeck_coefficient_by_axis_microvolt_per_K": {"a": {"600 K": -337, "900 K": -209}, "c": {"600 K": -179, "900 K": -36}}, "undoped_conductivity_over_relaxation_time_1e18_per_ohm_m_s": {"600 K": 0.0014, "900 K": 0.042}, "undoped_conductivity_over_relaxation_time_by_axis_1e18_per_ohm_m_s": {"a": {"600 K": 0.0015, "900 K": 0.045}, "c": {"600 K": 0.0012, "900 K": 0.035}}, "undoped_carriers_of_each_sign_per_cm3": {"600 K": 9500000000000000.0, "900 K": 3.5e+17}, "fermi_level_below_the_valence_band_top_eV": {"300 K": [-0.06, 0.0, 0.1, 0.34], "600 K": [-0.2, -0.07, 0.07, 0.33], "900 K": [-0.35, -0.18, 0.02, 0.31]}, "conductivity_mass_in_electron_masses": {"300 K": [0.52, 0.53, 0.57, 0.77], "600 K": [0.58, 0.58, 0.61, 0.79], "900 K": [0.64, 0.65, 0.67, 0.83]}, "seebeck_mass_in_electron_masses": {"300 K": [0.77, 0.78, 0.84, 1.3], "600 K": [0.87, 0.88, 0.92, 1.3], "900 K": [0.98, 0.99, 1.0, 1.3]}, "highest_power_factor_over_relaxation_time_1e10_W_per_m_K2_s": {"300 K": 5.8, "600 K": 20, "900 K": 39}, "doping_at_that_power_factor_per_cm3": {"300 K": 7e+19, "600 K": 1e+21, "900 K": 1e+21}, "seebeck_coefficient_at_that_power_factor_microvolt_per_K": {"300 K": 129, "600 K": 75, "900 K": 107}, "with_a_coefficient_of_at_least_100_microvolt_per_K": {"highest_power_factor_over_relaxation_time_1e10_W_per_m_K2_s": {"600 K": 19}, "doping_at_that_power_factor_per_cm3": {"600 K": 5e+20}, "seebeck_coefficient_at_that_power_factor_microvolt_per_K": {"600 K": 100}}, "gap_of_these_bands_eV": 0.83}, "ground_state": {"method": "r²SCAN+rVV10", "program": "dft", "energy_above_hull_meV_per_atom": 2, "magnetic_order": "none"}, "notes_on_the_results": {"notes": ["The undoped crystal's own electrons and holes change the coefficient by 10 μV/K or more up to 10¹⁸ per cm³ at 900 K, and the second set's often at heavier doping and lower temperature too. Those values hang on the gap, and on giving electrons and holes the same relaxation time. r²SCAN usually makes a gap too narrow. HSE06 gives these bands a gap of 1.34 eV.", "The bands have a gap of 0.83 eV, against a gap of 1.01 eV without spin–orbit coupling.", "Within 0.3 eV of their top, the valence bands have maxima at Γ (one valley) and at Γ (one valley, 0.03 eV lower).", "The undoped values hang on the gap, and the coefficient above all on the assumption that electrons and holes have the same relaxation time. At 600 K they hold only for a perfect crystal, since a real one's defects can outnumber so few carriers. At 300 K the gap is too wide for the sums to give them.", "The highest power factor is sought among the dopings of 10¹⁷ to 10²¹ per cm³ that give the coefficient the carriers' own sign, and leave the Fermi level within 0.5 eV of the gap. At 600 and 900 K it is still rising at one of those limits. At 600 K its coefficient is under 100 μV/K in size, so the carriers' own conduction of heat would leave a poor thermoelectric."]}, "run_times": {"this_property": ["r²SCAN single point, 2 runs (8 atoms): 8 s (4×4×4 k-mesh) and 15 s (200 k-points) on 4 vCPUs (AMD EPYC).", "r²SCAN single point with band energies, 2 runs (8 atoms, 4×4×4 k-mesh): 12 s (bands at 23 k-points) and 22 s (bands at 62 k-points) on 4 vCPUs (AMD EPYC).", "r²SCAN+SOC single point with band energies, 4 runs (8 atoms, 4×4×4 k-mesh): from 20 s (bands at 34 k-points) to 49 s (bands at 124 k-points) on 16 vCPUs (AMD EPYC), summing to 2.2 min.", "BoltzTraP2, band interpolation and Boltzmann transport (8 atoms, 16 bands, 246 irreducible k-points): 15 s on 4 vCPUs (AMD EPYC).", "BoltzTraP2, band interpolation and search for valleys (8 atoms, 16 bands, 246 irreducible k-points): 10 s on 4 vCPUs (AMD EPYC).", "Together these used 41 vCPU-minutes."]}}